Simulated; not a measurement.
{"molecule": "ScCp", "what": "The cross section and rate for the ionisation of (cyclopentadienyl)scandium by electrons, with its polarisability, in the gas", "formula": "C5H5Sc", "ligands": {"Cp": "cyclopentadienyl"}, "about": "Each species is calculated as one molecule in vacuum, in its lowest form found. Molecules are chosen to fill series, and some have never been made.", "series": ["The ions of MCp, in the gas", "The ions of ScX, in the gas", "The ions of ScCpₙ, in the gas"], "method": {"structure": "The lowest form found of the neutral, a triplet, from starts that the learned potential OrbMol-v2 proposed. It was relaxed in ωB97X-D3(BJ), in PySCF.", "cross_section": "The binary-encounter-Bethe (BEB) model of Kim and Rudd (Phys. Rev. A 50, 3954), a formula with no fitted constant, on the binding and kinetic energies of Hartree–Fock orbitals from PySCF 2.15.1. Those are in def2-TZVP. The level with the largest share (98%) of the orbital that ωB97X-D3(BJ)'s ion lacks is moved to ωB97M-V's vertical ionisation energy, as is any that lies above that, and the others keep Hartree–Fock's energies, which are often too deep. The rates depend strongly on those levels, so they're rougher than the peak. It's the total over all the ions that a collision gives, but leaves out excitation followed by autoionisation. Orbitals of like energies are listed together. Atoms beyond Ne have that basis uncontracted, and SBKJC core potentials, after Huo and Kim (Chem. Phys. Lett. 319, 576). Ionisation from those cores is left out.", "on_G₀W₀'s_levels": "The same sum, on ωB97X-D3(BJ)'s orbitals in that basis, with their binding energies from PySCF's G₀W₀ (density-fitted, by analytic continuation), and with no level moved. Each estimates a band of the photoelectron spectrum, without spin–orbit coupling, though beyond about 20 eV a real band often breaks up into satellites. Levels that DFT puts deeper than 40 eV only keep DFT's energies, and are marked so. A level's make-up is Löwdin's, in the free atoms' orbitals. Each spin has levels of its own, which only roughly stand for the ion's multiplets.", "dipole_and_polarisability": "ωB97M-V without its VV10 term, in PySCF, with all electrons in x2c-TZVPPall and diffuse functions. The polarisability is the electronic part alone, from the dipole in small static fields."}, "checks_against_measurements": ["On 1 measured peak cross section of a transition metal's compound, BEB on Hartree–Fock's levels is off by 0.30 Å² (2.0%), but that is too few to judge. BEB on G₀W₀'s levels is off by 9.7%.", "The rates, and the cross sections away from the peak, aren't checked.", "On 23 measured first photoelectron bands of transition metals' compounds (mostly closed shells), G₀W₀ is off by a mean of 0.25 eV (2.6%) and at most 0.7 eV, which passes the limit of 5% that was set beforehand. Their deeper levels aren't checked.", "On 16 measured polarisabilities (of hydrides, halides, three metallocenes and OsO4), ωB97M-V is off by a mean of 0.31 Å³ (3.6%), which passes the limit of 6% that was set beforehand, as do its trends. It had no case like this one, so this counts as unchecked."], "vertical_ionisation_energy_eV": {"ωB97M-V": 5.38, "PBE0-D3(BJ)": 5.51, "r²SCAN-D4": 5.54, "B2GP-PLYP-D3(BJ)": 5.5, "CCSD(T)": 5.58}, "Hartree–Fock_orbitals_[binding_eV,kinetic_eV,electrons]": [[5.5, 7.6, 1, "moved to the ionisation energy"], [8.1, 74.3, 1], [9.0, 29.6, 4], [14.4, 36.8, 4], [14.6, 25.6, 2], [15.1, 34.4, 4], [19.3, 26.0, 2], [20.2, 35.6, 4], [26.2, 41.3, 4], [31.9, 39.2, 2], [40.6, 56.3, 2], [42.2, 55.5, 2], [43.3, 56.0, 2], [68.7, 32.0, 1], [70.3, 32.0, 1], [305.6, 435.9, 10]], "BEB_cross_section_Å²": {"8 eV": 1.6, "10 eV": 2.91, "12 eV": 4.32, "15 eV": 5.99, "20 eV": 8.85, "30 eV": 12.6, "50 eV": 15.3, "70 eV": 15.5, "100 eV": 14.8, "200 eV": 11.4, "500 eV": 6.64, "1000 eV": 4.01}, "its_peak": {"eV": 64, "Å²": 15.6}, "BEB_rate_coefficient_for_Maxwellian_electrons_m³_per_s": {"kT = 2 eV": {"value": 3.8e-15, "with_the_methods'_highest_and_lowest_ionisation_energies": [3.3e-15, 3.8e-15]}, "kT = 3 eV": {"value": 1.4e-14, "with_the_methods'_highest_and_lowest_ionisation_energies": [1.2e-14, 1.4e-14]}, "kT = 5 eV": {"value": 4.7e-14, "with_the_methods'_highest_and_lowest_ionisation_energies": [4.4e-14, 4.7e-14]}, "kT = 10 eV": {"value": 1.5e-13, "with_the_methods'_highest_and_lowest_ionisation_energies": [1.5e-13, 1.5e-13]}}, "on_G₀W₀'s_levels": {"G₀W₀_levels_[binding_eV,kinetic_eV,electrons,make-up]": [[5.7, 9.3, 1, "86% Sc 4s"], [5.9, 73.1, 1, "81% Sc 3d"], [8.9, 32.3, 4, "90% C 2p"], [13.1, 37.3, 4, "79% C 2p"], [13.3, 28.1, 2, "88% C 2p"], [13.7, 34.7, 4, "72% C 2p, 25% H 1s"], [17.6, 26.4, 2, "57% C 2p, 30% H 1s"], [18.0, 36.5, 4, "48% C 2p, 25% C 2s"], [22.5, 42.1, 4, "54% C 2s, 29% C 2p"], [26.9, 39.8, 2, "62% C 2s, 23% C 2p"], [36.6, 56.0, 2, "99% Sc 3p"], [38.0, 55.7, 4, "98% Sc 3p"], [60.3, 31.9, 2, "98% Sc 3s", "DFT's"], [279.6, 435.4, 10, "99% C 1s", "DFT's"]], "BEB_cross_section_Å²": {"8 eV": 1.37, "10 eV": 2.7, "12 eV": 4.11, "15 eV": 6.21, "20 eV": 9.56, "30 eV": 13.9, "50 eV": 17.0, "70 eV": 17.3, "100 eV": 16.4, "200 eV": 12.7, "500 eV": 7.36, "1000 eV": 4.44}, "its_peak": {"eV": 64, "Å²": 17.3}, "BEB_rate_coefficient_for_Maxwellian_electrons_m³_per_s": {"kT = 2 eV": 3.3e-15, "kT = 3 eV": 1.3e-14, "kT = 5 eV": 4.7e-14, "kT = 10 eV": 1.6e-13}, "agreement": "Its first level, at 5.74 eV, is 7% above ωB97M-V's vertical ionisation energy. Its peak is 11% above that on Hartree–Fock's levels, and its rate at kT = 3 eV is 6% below theirs."}, "in_ωB97M-V": {"dipole_moment_D": 0.34, "mean_polarisability_Å³": 24.1}, "atoms_in_ωB97X-D3(BJ)_Å": "Sc 0.000 0.000 0.000; C -0.095 1.806 -1.638; C -0.800 2.213 -0.476; C 0.142 2.344 0.578; C 1.419 2.018 0.062; C 1.271 1.689 -1.301; H -0.526 1.626 -2.613; H -1.859 2.422 -0.414; H -0.073 2.659 1.589; H 2.346 2.013 0.618; H 2.065 1.380 -1.967", "run_times": ["ωB97X-D3(BJ) relaxations of a neutral species, with its vibrations, and its single points in four functionals and with spin–orbit coupling, and its ions at that structure, its Hartree–Fock orbitals and its dipole in small fields, in PySCF (11 atoms): 1,277 s on 8 vCPUs (AMD EPYC).", "ωB97X-D3(BJ) single points of a neutral and its cation, with the neutral's Hartree–Fock orbitals and G0W0 levels, in PySCF (11 atoms): 179 s on 4 vCPUs (AMD EPYC)."]}